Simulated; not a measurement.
{"step": "CFC(O)O* → CC(O)O* + F*", "face": "Ru(0001)", "about": "Part of a network of reactions for the thermal atomic layer deposition of Ru on itself. The slab was cut from the crystal at rev-vdW-DF2's lattice (a = 2.711, c = 4.276 Å), and is 6.4 Å thick, with its lowest 50% of atoms held. In rev-vdW-DF2's tests of this slab with Cl, CO and an adatom, a finer k-mesh than the energies' moved an energy of adsorption by up to 0.01 eV (0.5%), a wider cell (where the site was the same) by 0.01 eV (0.6%), and more held layers by 0.07 eV (3.3%), where the percentages are of those energies' mean size.", "method": "Plane-wave PAW DFT in our DFT code. rev-vdW-DF2 made the structures and vibrations, from starts that learned potentials proposed, and r²SCAN+rVV10, optB88-vdW and RPBE are single points on those structures. optB88-vdW is close kin to rev-vdW-DF2, so their agreement shows little, and RPBE has no dispersion, so it binds large fragments too weakly. A star marks what is adsorbed. Each fragment is alone in its cell on a clean face, where a film that grows is crowded and rough. Energies are electronic, with no zero-point energy unless they say so. The slab is Ru64, with its lowest 32 atoms held, in a cell of 1.02 nm² by 22.5 Å, with a dipole correction. Its k-mesh is 2×2 shifted for structures and 3×3 shifted for energies, which are extrapolated from a Gaussian smearing of 0.2 eV. Each energy had a search for lower electronic states. rev-vdW-DF2's also tested for a magnet, and the other methods have spin only where it found one. Wavenumbers are with the slab held still, so by the reduced mass the stretch of a bond to one of its atoms is too low, by up to about half where that atom is much the lighter. Reactants and products are each at their lowest found, and apart, from runs that aren't among those timed here. Atoms count as bonded within 1.22 times the sum of their covalent radii plus 0.1 Å, and hollows of different stacking aren't told apart.", "search": "The learned potential PET-MAD began 18 scans and 40 guesses with the bonds half made, and refined the lowest, which it also tried at 24 other places. Another learned potential climbed from 32 copies of the lowest tops. DFT tried 1 of the lowest paths, and a lower one may exist. Moves between sites and conformers are taken to be faster than the step. One calculator jumped between all these structures, which is the likely cause of any warning on its trajectory's energy.", "known_errors": ["Against 15 barriers of small molecules on Ru, Rh, Ir and NiAl, derived from measurements (three are those of functionals that match molecular beams, one of them RPBE), the mean absolute error was 0.41 eV (46% of the mean size) in rev-vdW-DF2, 0.50 (55%) in r²SCAN+rVV10, 0.35 (39%) in optB88-vdW and 0.16 (18%) in RPBE. On average rev-vdW-DF2 put the 7 from the gas 0.56 eV (77%) too low, the 5 splittings on the surface 0.29 eV (31%) too low and the 3 recombinations 0.28 eV (22%) too high. In rev-vdW-DF2, 29 differences between them of over 0.2 eV (0.87 on average) were 58% off, and 86% had the right sign. So rev-vdW-DF2 missed our pass mark (0.2 eV and 25%, with differences under 50% off and 85% right in sign). RPBE met it. Trends between faces are barely tested. No measured case had a halogen, a precursor or a large ligand, or was on Mo or a silicide.", "A random 162 steps were searched again on PET-MAD alone, about three times as hard and from another seed. In rev-vdW-DF2 its top was over 0.1 eV lower (about 14% of a typical barrier) in 24, and that much higher in 11. Only 10 of the lower ones were converged saddles that lead to the products, and those were at most 0.5 eV lower.", "As a test of the program alone, VASP made r²SCAN+rVV10 single points on the same structures for 1099 steps of smaller fragments without spin. Its barriers differed from our DFT code's by a mean 0.004 eV (0.6% of their mean size), and by at most 0.03."], "outcome": "The top is a saddle that was converged on DFT's forces, with a negative curvature along its mode. DFT relaxations from its two sides gave the structures before and after it. Those could stop at 0.05 eV/Å, so either may be a shelf and no true minimum.", "top_above_the_reactants_eV": {"rev-vdW-DF2": 0.32, "r²SCAN+rVV10": 0.35, "optB88-vdW": 0.3, "RPBE": 0.34, "range": "0.05 eV, 15% of their mean size (0.05 eV without RPBE)"}, "reaction_energy_eV": {"rev-vdW-DF2": -0.96, "r²SCAN+rVV10": -1.12, "optB88-vdW": -0.96, "RPBE": -0.92, "range": "0.20 eV, 20% of their mean size (0.16 eV without RPBE)", "signs": "agree"}, "rates": {"about": "By transition-state theory, at kT/h over the highest in free energy of the top and the two sides, with no tunnelling, diffusion or count of equivalent paths. Where two fragments meet, a constant is per site, and is to be multiplied by both coverages. The adsorbate's atoms vibrate harmonically on a rigid slab, with imaginary modes and those under 50 cm⁻¹ raised to that, which understates the entropy of what is loosely bound.", "°C": [200, 300, 400], "forward": {"rev-vdW-DF2_zero_point_change_to_the_top_eV": -0.05, "rev-vdW-DF2_prefactor_over_the_top_at_300_°C_per_s": "8.0e+12", "log10_rate_constant_per_s": {"rev-vdW-DF2": [9.9, 10.5, 10.9], "r²SCAN+rVV10": [9.6, 10.2, 10.7], "optB88-vdW": [10.1, 10.7, 11.0], "RPBE": [9.7, 10.3, 10.7], "range": [0.5, 0.5, 0.3], "range_without_RPBE": [0.5, 0.5, 0.3]}}, "backward": {"rev-vdW-DF2_zero_point_change_to_the_top_eV": -0.02, "rev-vdW-DF2_prefactor_over_the_top_at_300_°C_per_s": "3.9e+12", "log10_rate_constant_per_s": {"rev-vdW-DF2": [-1.0, 1.4, 3.1], "r²SCAN+rVV10": [-2.9, -0.2, 1.7], "optB88-vdW": [-0.7, 1.6, 3.3], "RPBE": [-0.7, 1.6, 3.3], "range": [2.2, 1.8, 1.6], "range_without_RPBE": [2.2, 1.8, 1.6]}}}, "in_rev-vdW-DF2": {"apart": {"CFC(O)O*": "O to 1 Ru; C to 2 Ru", "CC(O)O*": "C to 3 Ru; O to 1 Ru", "F*": "F to 3 Ru"}, "along_the_path": {"before": {"eV_against_the_top_on_the_structures_mesh": -0.33, "parting_C4–F5_Å": 1.42, "bonded": "O to 1 Ru; C to 2 Ru"}, "top": {"eV_against_the_top_on_the_structures_mesh": 0.0, "parting_C4–F5_Å": 1.88, "bonded": "O to 1 Ru; C to 2 Ru; F to 1 Ru"}, "after": {"eV_against_the_top_on_the_structures_mesh": -0.98, "parting_C4–F5_Å": 3.51, "bonded": "O to 1 Ru; C to 3 Ru; F to 1 Ru"}}, "at_the_top": {"bonds_to_the_slab_Å": {"O3–Ru(s)": [2.04], "C4–Ru(s)": [1.99, 1.99], "F5–Ru(s)": [2.13]}, "own_bonds_Å": {"O1–C2": 1.21, "C2–O3": 1.34, "C2–C4": 1.5}, "bader_charge_e": -1.25, "bader_charges_e": {"O1": -1.06, "C2": 1.6, "O3": -0.99, "C4": -0.25, "F5": -0.56}, "work_function_eV": {"clean": 5.3, "with_it": 6.44}, "d_band_centre_of_the_bonded_atoms_when_clean_eV": -1.46, "largest_move_of_a_slab_atom_Å": 0.08, "wavenumbers_cm-1": "325i 58 109 126 133 233 310 368 424 532 687 691 934 987 1704", "structure_Å": "O1 0.00 0.00 3.77; C2 0.00 0.29 2.60; O3 0.00 1.54 2.11; C4 -0.01 -0.65 1.43; F5 0.00 -2.41 2.08; Ru(s) -0.01 1.69 0.08; Ru(s) -1.41 -0.72 0.04; Ru(s) 1.40 -0.72 0.04; Ru(s) -0.01 -3.03 0.04"}}, "run_times": ["a search for a fragment's poses with the learned potential PET-MAD (69 atoms): 181 s on 16 vCPUs (AMD EPYC).", "a search for a step's saddles with the learned potential PET-MAD (69 atoms): 523 s on 16 vCPUs (AMD EPYC).", "rev-vdW-DF2 search for a saddle and its ends in our DFT code, with the learned potential PET-MAD choosing the steps (69 atoms): 291 s on 16 vCPUs (AMD EPYC).", "rev-vdW-DF2 relaxation of a slab in our DFT code (64 atoms): 29 s on 16 vCPUs (AMD EPYC).", "rev-vdW-DF2 single point on a slab in our DFT code, with a search for lower electronic states, 3 runs (64 to 69 atoms): 16 to 310 s each on 16 vCPUs (AMD EPYC).", "r²SCAN+rVV10 single point on a slab in our DFT code, with a search for lower electronic states, 2 runs (64 to 69 atoms): 123 to 130 s each on 16 vCPUs (AMD EPYC).", "optB88-vdW single point on a slab in our DFT code, with a search for lower electronic states, 2 runs (64 to 69 atoms): 32 to 56 s each on 16 vCPUs (AMD EPYC).", "RPBE single point on a slab in our DFT code, with a search for lower electronic states, 2 runs (64 to 69 atoms): 24 to 40 s each on 16 vCPUs (AMD EPYC).", "searches for saddles and their ends with a learned potential, and not DFT (69 atoms): 16 s on one shared H100.", "rev-vdW-DF2 force constants of an adsorbate by finite differences in our DFT code (69 atoms): 309 s on 16 vCPUs (AMD EPYC)."]}